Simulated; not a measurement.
{"formula": "LaCo12B6", "space_group": "R-3m", "property": "magnetocrystalline anisotropy and orbital moments", "method": {"name": "r²SCAN with spin–orbit coupling, in the projected form, by second variation, summed by tetrahedra, without the spins' canting", "program": "dft", "known_error": "On 20 ferromagnetic metals in our tests, given their measured structures and orders, it had the measured easy direction for 16 and the anisotropy constant within a factor of two for 10, but another order can reverse its sign. r²SCAN has no unique form for spins that can tilt. On 60 random magnets with small cells, in the DFT code but with smearing, older PAW data and coarser k-meshes, the spin–orbit part in its multicollinear form, which we trust less, differed from the projected form's by a median of 21%, and had the other sign for 6."}, "notes": ["The anisotropy is for 0 K, and includes the dipolar energy. We haven't tested the orbital moments against measurements.", "An element's sites are numbered as they come in the structure.", "The remaining notes are on the crystal's structure and ground state.", "r²SCAN can give a metal moments that are too large, or that the real one lacks, and can choose the wrong order."], "caution": "Some of these results are doubtful; see the notes after them.", "structure": {"cell": {"a": 9.422, "c": 7.408}, "sites": [["La", "3a", 0, 0, 0], ["Co", "18g", 0.3659, 0, 0.5], ["Co", "18h", 0.092, 0.908, 0.3707], ["B", "18h", 0.1468, 0.8532, 0.6245]], "relaxed_in": "r²SCAN", "starting_structure": "a calculated one from the Materials Project"}, "values": {"anisotropy_constant_MJ_per_m3": -0.057, "anisotropy_energy_meV_per_magnetic_atom": -0.011, "easy_plane_at_right_angles_to": "c", "direction_is_clear_of_the_k_point_error": false, "spin_magnetisation_T": 0.6, "orbital_moments_μB": {"spins along c": {"La": -0.004, "Co1": 0.018, "Co2": 0.052}, "spins along a": {"La": -0.01, "Co1": 0.012, "Co2": 0.055}}}, "measured": ["Measured: saturation moment per atom 0.285 μB (4 K, at 2 T).", "Measured: saturation moment per atom 0.285 μB (5 K, at 5 T)."], "ground_state": {"method": "r²SCAN", "program": "dft", "energy_above_hull_meV_per_atom": 0, "magnetic_order": "ferromagnetic"}, "notes_on_the_results": {"notes": ["Spin–orbit coupling is added to the collinear state by second variation. In r²SCAN the spin moments within atomic spheres are La −0.11, Co1 0.50, Co2 1.36, B −0.07 μB. The magnetic atoms are taken to be those of Co2.", "The spins come out lying in the plane at right angles to c. Along c they cost 0.0112 meV per magnetic atom more, so K = −0.057 MJ/m³, to within about 0.073 from the k-points and how they are summed. K is too near its error, so which direction is easier isn't settled.", "In meV per magnetic atom, the energy along a less that along c is made of +0.0234 from spin–orbit coupling in second variation with smearing, −0.0289 from removing the smearing and −0.0057 from the dipolar fields between the atoms (without a sample's shape). Half the change in each element's spin–orbit energy is La −0.0072, Co +0.0265, B +0.0001. That splits what two elements cause together equally between them, and would add up to the first part if second order were exact. The shares leave out what removing the smearing adds, so they are at best a rough guide to which element causes the anisotropy.", "Orbital moments are means over a site's atoms, projected on orthogonalised (Löwdin) atomic orbitals, in second variation, and positive where parallel to the atom's spin.", "The anisotropy field 2|K|/M would be 0.238 T, but no field, magnetic hardness or energy product is given as a value, since K's sign isn't settled.", "The dipolar part is summed over the spin density of the run without spin–orbit coupling. It leaves out each atom's field on itself, taking an atom to be all the points that lie nearest to it. With touching spheres as the atoms, it would be −0.0055 meV per magnetic atom, in place of −0.0057.", "In its projected form, r²SCAN sees the spin density only along the direction that is being tested, so a tilt of the spins away from that direction has no exchange field. Symmetry lets the spins cant when they lie along some of these directions. The projected form leaves out the energy of that canting, which can exceed the whole anisotropy, and reverse its sign.", "The finest k-mesh has 5,616 points. The directions' energies are summed on it by tetrahedra, which have no smearing but converge more slowly with the k-mesh. The density, the spin and orbital moments and the elements' shares have a Gaussian smearing of 0.1 eV. The PAW data and the cutoff, of 561 eV, are the defaults of the DFT code."]}, "run_times": {"this_property": ["r²SCAN single point (19 atoms, 208 k-points, spin-polarised): 39 s on 8 vCPUs (Intel Xeon).", "NumPy and SciPy, dipolar sum over the spin density: 11 s on 8 vCPUs (Intel Xeon).", "r²SCAN single point with force-theorem magnetic anisotropy, continued from the converged state, 2 runs (19 atoms, 208 k-points, spin-polarised): 7.2 min (1,664-point k-mesh for the non-self-consistent bands) and 18 min (5,616-point k-mesh for the non-self-consistent bands) on 8 vCPUs (Intel Xeon).", "Together these used 3.4 vCPU-hours."]}}